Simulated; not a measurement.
{"formula": "TaO2At", "space_group": "Cmcm", "property": "refractive index and optical absorption", "method": {"name": "r²SCAN+rVV10 by independent particles, moved to HSE06's gap, without excitons, local fields, phonons or spin–orbit coupling", "program": "dft", "known_error": "In our tests on 54 crystals with direct gaps over 1.2 eV, it missed the refractive index measured below the gap by 3% on average, while Abbe numbers were about a quarter too high, and absorption near the edge was often only half the measured."}, "notes": ["Local fields would lower the index and the absorption most for light polarised perpendicular to its layers. In our tests on four layered semiconductors, that index less the one within the layers was 0.2 to 0.6 too high, so a large birefringence may be half the real one, and a small one many times too small or of the wrong sign. If p, d or f levels of At form a band edge, spin–orbit coupling mixes them, which can brighten a weak or forbidden transition, though not one that parity forbids, and can shrink the spread between polarisations.", "The onsets share the error of HSE06's gap. We have no test on such crystals, and in our tests on other compounds of early transition metals HSE06 was usually wider than the measured gap, mostly an edge of absorption, by 0.4 to 1.0 eV.", "The remaining notes are on the crystal's structure and ground state.", "Nearly all the compounds of At from which the hull is built are copies of like elements' compounds, so a missing competing phase is likelier than usual.", "Spin–orbit coupling, left out unless a result names it, is strong in At. In our r²SCAN tests it raised four astatides' formation energies by 0.2 eV per At atom, lowered KAtF₄'s by as much, and narrowed the astatides' gaps by up to 0.9 eV.", "The ground state's two gaps alone don't show whether spin–orbit coupling has inverted the bands."], "caution": "Some of these results are doubtful; see the notes after them.", "structure": {"cell": {"a": 3.85, "b": 21.5, "c": 3.814}, "sites": [["Ta", "4c", 0, 0.0639, 0.25], ["O", "4c", 0, 0.5706, 0.25], ["O", "4c", 0, 0.9688, 0.25], ["At", "4c", 0, 0.8259, 0.25]], "relaxed_in": "r²SCAN+rVV10", "starting_structure": "a guess, made by putting other elements into another crystal's structure, with its cell estimated from like compounds, by learned potentials and a fit to DFT's volumes"}, "values": {"refractive_index_at_long_wavelengths": 2.69, "electronic_permittivity": 7.25, "refractive_index_at_589_nm": 2.78, "refractive_index_at_589_nm_by_polarisation": {"along a": 3.29, "along b": 2.44, "along c": 2.54}, "birefringence_at_long_wavelengths": 0.049, "birefringence_at_589_nm": 0.847, "abbe_number": null, "onset_of_direct_absorption_at_1_per_μm_eV": 1.43, "onset_above_band_gap_eV": 0.54, "onset_of_direct_absorption_at_10_per_μm_eV": 1.77, "direct_absorption_at_589_nm_per_μm": 11, "efficiency_of_an_ideal_solar_cell_0.5_μm_thick_by_direct_absorption_percent": 17.5}, "ground_state": {"method": "r²SCAN+rVV10", "program": "dft", "energy_above_hull_meV_per_atom": 0, "magnetic_order": "none"}, "notes_on_the_results": {"notes": ["Every transition is moved up by 0.51 eV, which makes the least direct gap 1.32 eV, as in HSE06. The band gap in HSE06 is 0.89 eV, and without phonons nothing is absorbed between the two.", "The transition across r²SCAN+rVV10's least direct gap, at Γ, is forbidden or nearly so: its Kane energy 2|p|²/m is under 0.01 eV. The first transition at that point whose mean Kane energy is 1 eV or more lies 2.46 eV higher.", "Some polarisation reaches 1 per μm at 1.40 eV, and at 1.54 eV all of them do, a spread of 0.14 eV. By axis, it is first reached at 1.54 eV along a, 1.52 eV along b and 1.40 eV along c.", "Up to 8 eV, the mean ε₂, smoothed by 0.1 eV, has peaks of 3.1 at 1.8 eV, 8.3 at 4.7 eV, 8.0 at 5.4 eV and 6.0 at 7.1 eV.", "Light of 589 nm lies above the direct gap, so the index there is the real part of a complex one, which we haven't tested and which can change fast with the wavelength. The mean index doesn't rise from 656 nm to 486, where it is 2.81 and 2.57, so it has no Abbe number.", "Sunlight (AM1.5G) offers 52.1 mA/cm² above the band gap of 0.89 eV, of which a film 500 nm thick on a mirror, with no reflection at its front, absorbs 32.3 by direct transitions. With only the radiative loss of a perfect absorber with that gap, a film's efficiency would be 17.5%. With so indirect a gap a real film also absorbs with a phonon's help, as silicon does, and could be far more efficient.", "Spin–orbit coupling, which is left out, narrows the least direct gap by 0.51 eV, and may move the onsets by as much. A solar cell's efficiency could be far from this one.", "Spin–orbit coupling may invert these bands, which would make this spectrum's edge false.", "The remaining notes are on the crystal's structure and ground state.", "In r²SCAN+rVV10, a gap as narrow as this crystal's is often half the real one, or less."]}, "run_times": {"this_property": ["HSE06 single point with band energies (8 atoms, 100 k-points, bands at 4 k-points): 26 s on 16 vCPUs (Intel Xeon).", "HSE06 single point (8 atoms, 100 k-points): 13 s on 16 vCPUs (AMD EPYC).", "r²SCAN+rVV10 single point with independent-particle optics, 2 runs (8 atoms, 243 k-points): 33 s (1 k-point for the optics, 22 empty bands) and 5.7 min (42 empty bands, k·p interpolation between the k-points) on 4 vCPUs (Intel Xeon).", "Together these used 35 vCPU-minutes."]}}